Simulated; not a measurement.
{"formula": "Sc3TiC2S2", "space_group": "P3m1", "property": "relaxed structure and formation energy", "method": {"name": "r²SCAN", "program": "dft", "known_error": "On compounds other than oxides and halides in our tests, it missed measured formation enthalpies by 0.06 eV per atom and volumes by 1.6% on average. Its competing phases and elements may have used any of our builds. Put on one zero, their energies agreed within 0.13 meV per atom in nine of ten, but about one magnetic run in fifty ended in another state."}, "notes": ["A learned potential took the relaxation's first steps, and DFT finished it. No distortion of lower symmetry was looked for, except any that an order of spins or orbitals brings, so the crystal may be unstable against one.", "The hull is built from a list of measured and predicted phases of these elements, in the same method. Most of those were relaxed by a learned potential and then loosely by DFT, which in a few left the potential's cell as it was.", "In our tests the cohesive energies of 22 transition metals missed by 0.4 eV per atom on average, and a compound carries its elements' errors in proportion.", "The states at the Fermi level are averaged over about 0.1 eV.", "A label such as Sc1 counts that element's sites, in the structure's order.", "Our list of phases has no other structure of this formula, so none was compared."], "values": {"formation_energy_eV_per_atom": -1.48, "energy_above_hull_meV_per_atom": 98, "cohesive_energy_eV_per_atom": 6.22, "band_gap_eV": 0.0, "states_at_fermi_level_per_eV_per_atom": 0.31, "unenhanced_sommerfeld_coefficient_mJ_per_K2_per_mol_of_atoms": 0.72, "density_g_per_cm3": 3.87, "volume_Å3_per_atom": 14.53, "magnetic_order": "none", "dimensions_of_bonding": 3, "is_polar": true, "nearest_neighbours_Å": {"Ti–C": 2.22, "Sc–C": 2.29, "Ti–S": 2.54, "Sc–S": 2.62}, "neighbours": {"Sc1": "3 C at 2.33 Å, 3 S at 2.62 Å, 3 Ti at 3.05 Å and 7 Sc (6 at 3.38 and 1 at 3.52 Å) [ScC₃S₃ octahedron, angles 80 to 93°]", "Sc2": "3 C at 2.31 Å, 3 S at 2.64 Å and 10 Sc (3 at 3.13, 6 at 3.38 and 1 at 3.52 Å) [ScC₃S₃ octahedron, angles 80 to 94°]", "Sc3": "3 C at 2.29 Å, 3 S at 2.67 Å, 9 Sc (3 at 3.13 and 6 at 3.38 Å) and 1 Ti at 3.45 Å [ScC₃S₃ octahedron, angles 79 to 95°]", "Ti": "3 C at 2.22 Å, 3 S at 2.54 Å, 4 Sc (3 at 3.05 and 1 at 3.45 Å) and 6 Ti at 3.38 Å [TiC₃S₃ octahedron, angles 83 to 99°]", "C1": "6 Sc (3 at 2.29 and 3 at 2.31 Å)", "C2": "3 Ti at 2.22 Å and 3 Sc at 2.33 Å", "S1": "3 Ti at 2.54 Å and 3 Sc at 2.67 Å", "S2": "6 Sc (3 at 2.62 and 3 at 2.64 Å)"}, "lowest_mixture_of_other_formulas": [{"formula": "Sc3CS2", "space_group": "C2/m", "share_of_atoms": 0.75, "formation_energy_eV_per_atom": -1.777, "structure_is_by_analogy": true}, {"formula": "TiC", "space_group": "Fm-3m", "share_of_atoms": 0.25, "formation_energy_eV_per_atom": -0.98, "structure_is_from": "the Materials Project"}], "energy_above_that_mixture_meV_per_atom": 98}, "structure": {"cell": {"a": 3.377, "c": 11.766}, "sites": [["Sc", "1a", 0, 0, 0], ["Sc", "1a", 0, 0, 0.2994], ["Sc", "1b", "1/3", "2/3", 0.5076], ["Ti", "1b", "1/3", "2/3", 0.8006], ["C", "1c", "2/3", "1/3", 0.4051], ["C", "1c", "2/3", "1/3", 0.8908], ["S", "1a", 0, 0, 0.6624], ["S", "1b", "1/3", "2/3", 0.1485]], "relaxed_in": "r²SCAN", "before_relaxation": {"source": "a calculated one from the Open Quantum Materials Database", "space_group": "P3m1", "cell": {"a": 3.375, "c": 11.789}, "sites": [["Sc", "1a", 0, 0, 0], ["Sc", "1a", 0, 0, 0.2992], ["Sc", "1b", "1/3", "2/3", 0.508], ["Ti", "1b", "1/3", "2/3", 0.8009], ["C", "1c", "2/3", "1/3", 0.4054], ["C", "1c", "2/3", "1/3", 0.8915], ["S", "1a", 0, 0, 0.6633], ["S", "1b", "1/3", "2/3", 0.1483]]}}, "notes_on_the_results": {"notes": ["Through its 3 C and 3 S, Sc1 shares a face with 1 Sc, edges with 6 Sc and 3 Ti, and corners with 6 Sc (Sc–S–Sc 136°) and 3 Ti. Through its 3 C and 3 S, Sc2 shares a face with 1 Sc, edges with 9 Sc, and corners with 9 Sc (Sc–C/S–Sc 136 to 179°). Through its 3 C and 3 S, Sc3 shares a face with 1 Ti, edges with 9 Sc, and corners with 3 Sc (Sc–C–Sc 179°) and 6 Ti. Through its 3 C and 3 S, Ti shares a face with 1 Sc, edges with 3 Sc and 6 Ti, and corners with 9 Sc.", "The formation energy is relative to hcp Sc (ferromagnetic in r²SCAN, unlike the real metal; the moments lower that metal by about 40 meV per Sc atom), ω-Ti (lower in r²SCAN than its usual form), graphite and orthorhombic S₈.", "No lower state came from starting with parallel or opposed spins. The first, coarse run had moments, which died in the relaxation."]}, "run_times": {"relaxation_and_ground_state": ["The learned potential PET-MAD, first guess at the structure, which DFT may not use (8 atoms): 9 s on 4 vCPUs (Intel Xeon).", "r²SCAN single point, 8 runs (8 atoms): from 7 s (324 k-points, light settings) to 16 s (972 k-points) on 4 vCPUs (AMD EPYC), summing to 86 s.", "r²SCAN single point, 3 runs (16 atoms, spin-polarised, light settings): from 11 s (216 k-points) to 48 s (288 k-points) on 16 vCPUs, summing to 75 s.", "r²SCAN relaxation, 2 runs (8 atoms, 450 k-points, spin-polarised, 6 steps): 15 s each on 16 vCPUs (AMD EPYC).", "r²SCAN single point with band energies (8 atoms, 576 k-points, bands at 246 k-points): 8 s on 16 vCPUs (AMD EPYC).", "Together these used 36 vCPU-minutes."]}}